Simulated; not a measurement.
{"formula": "Cu6Au2Zn", "space_group": "C2/m", "property": "orbital make-up of the electronic states", "method": {"name": "r²SCAN, with Löwdin's projections of the states", "program": "our DFT code", "known_error": "In our tests on 61 crystals, our DFT code and VASP agreed within 0.05 eV on a centre and 1 point on a share nine times in ten, but another choice of orbitals often changes a share by 10 to 60% of itself, and typically moves a centre by 0.1 eV, or by 0.3 for an early metal's d and 0.7 for a metal's p."}, "notes": ["Our DFT code projects the states on free atoms' orbitals, made orthogonal by Löwdin's method, and our own script averages over energy, so counts and shares are approximate.", "A shell's centre is the mean energy of the middle 80% of its filled states, over all its element's atoms, and its marks are the means around their 10% and 90% points. Its count includes its share of the bonds, so a formally empty shell has one too.", "In our tests against measurement (in arXiv:1505.05245 and arXiv:2007.11150), r²SCAN put the d states of Zn and Cd 1.6 to 3.2 eV too high.", "Energies are from the Fermi level, and states are counted down to −12 eV, or −17 for Zn 3d. A shell may have gaps between its marks, so its centre is a mean and needn't be a level. Weight in a distant band can pull a mark far out, and the centre too.", "Densities of states are of both spins, and are converged to about 5%, except beside narrow peaks and in dips. Those at the Fermi level are averaged over about 0.1 eV, so beside a steep edge they take in its tail.", "These states are calculated without spin–orbit coupling, which would split Au 5d."], "caution": "Some of these results are doubtful; see the notes after them.", "values": {"filled_shells": {"Cu 3d": {"electrons_per_atom": 9.8, "centre_eV": -2.9, "lower_mark_eV": -4.5, "upper_mark_eV": -1.8}, "Au 5d": {"electrons_per_atom": 9.8, "centre_eV": -4.88, "lower_mark_eV": -6.6, "upper_mark_eV": -2.6}, "Zn 3d": {"electrons_per_atom": 10.0, "centre_eV": -7.68, "lower_mark_eV": -8.0, "upper_mark_eV": -6.6}}, "states_at_the_fermi_level_per_eV_per_atom": 0.27, "mean_states_per_eV_per_atom_in_ranges_from_the_fermi_level": {"−1.5 to 0 eV": 0.34, "−0.3 to 0 eV": 0.28, "0 to 0.3 eV": 0.27, "0 to 1.5 eV": 0.27}, "shares_at_the_fermi_level_percent": {"Cu 3d": 22, "Au 5d": 6, "the rest": 72}, "states_at_the_fermi_level_per_eV_per_atom_of_its_element": {"Cu 3d": 0.088, "Au 5d": 0.075, "Zn 3d": 0.005}}, "structure": {"cell": {"a": 7.599, "b": 4.971, "c": 6.621, "beta": 103.54}, "sites": [["Cu", "4i", 0.248, 0, 0.4963], ["Cu", "8j", 0.0366, 0.2552, 0.687], ["Au", "4i", 0.3186, 0, 0.9142], ["Zn", "2a", 0, 0, 0]], "relaxed_in": "r²SCAN", "starting_structure": "a calculated one from the Alexandria database"}, "ground_state": {"method": "r²SCAN", "program": "our DFT code", "energy_above_hull_meV_per_atom": 73, "magnetic_order": "none"}, "notes_on_the_results": {"notes": ["Within 1.5 eV of the Fermi level the density of states, per eV and atom and averaged over about 0.1 eV, is highest (0.51) at the lower end of that range. Within 1.5 eV of the Fermi level it is lowest (0.25) at +1.20 eV.", "The rest of the states lies in shells that aren't named, such as most elements' outer s, or in no orbital, as between the atoms. At the Fermi level it is so large that the named shells are a poor description. Most metals' empty p shells aren't projected on, so their neighbours' counts and shares take in part of that weight."]}, "run_times": {"this_property": ["Our DFT code, r²SCAN single point with density of states (9 atoms, 486 k-points, 2,560-point k-mesh for the density of states): 39 s on 16 vCPUs (Intel Xeon)."]}}